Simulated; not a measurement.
{"fragment": "AlH(CH3)", "formula": "AlCH4", "face": "RuAl(100)", "about": "Part of a network of reactions for the thermal atomic layer deposition of RuAl on itself. The slab was cut from the crystal at rev-vdW-DF2's lattice (a = 2.993 Å), and is 8.8 Å thick, with its lowest 57% of atoms held and Al outermost. In rev-vdW-DF2 it had the lowest surface energy of 8 endings of 5 low-index faces that aren't polar, each in its smallest cell, at chemical potentials midway between those of the film's equilibria with its two neighbouring solids. In rev-vdW-DF2's tests of this slab with Cl, CO and an adatom, a finer k-mesh than the energies' moved an energy of adsorption by up to 0.02 eV (0.9%), a wider cell (where the site was the same) by 0.02 eV (0.9%), and more held layers by 0.02 eV (1.2%), where the percentages are of those energies' mean size.", "method": "Plane-wave PAW DFT. rev-vdW-DF2 made the structures and vibrations, from starts that learned potentials proposed, and r²SCAN+rVV10, optB88-vdW and RPBE are single points on those structures. optB88-vdW is close kin to rev-vdW-DF2, so their agreement shows little, and RPBE has no dispersion, so it binds large fragments too weakly. A star marks what is adsorbed. Each fragment is alone in its cell on a clean face, where a film that grows is crowded and rough. Energies are electronic, with no zero-point energy unless they say so. The slab is Al48Ru36, with its lowest 48 atoms held, in a cell of 1.07 nm² by 27.5 Å, with a dipole correction. Its k-mesh is 2×2 shifted for structures and 3×3 for energies, which are extrapolated from a Gaussian smearing of 0.2 eV. Each energy had a search for lower electronic states. rev-vdW-DF2's also tested for a magnet, and the other methods have spin only where it found one. Free molecules and solids were relaxed in rev-vdW-DF2 too, in cells and meshes of their own, and each method has one cutoff for them and the slab. Atoms count as bonded within 1.22 times the sum of their covalent radii plus 0.1 Å, and hollows of different stacking aren't told apart. Wavenumbers are with the slab held still, so by the reduced mass the stretch of a bond to one of its atoms is too low, by up to about half where that atom is much the lighter.", "search": "The learned potential PET-MAD relaxed 40 starts, which were made by docking it at random sites. It then tried 16 changes to the lowest. Another learned potential relaxed 96 more starts. DFT relaxed 5 of the proposed structures.", "known_errors": ["Against 9 binding energies of H, O and small molecules on Ru, Rh and Ir, derived from measurements, the mean absolute error was 0.33 eV (29% of the mean size) in rev-vdW-DF2, 0.49 (43%) in r²SCAN+rVV10, 0.33 (29%) in optB88-vdW and 0.29 (25%) in RPBE. In rev-vdW-DF2, all of them were too strong. RPBE's error is mostly that of NH₃ and two alkanes, which it binds too weakly or not at all. In rev-vdW-DF2, 7 differences between them of over 0.2 eV (0.61 on average) were 25% off, and 100% had the right sign. So rev-vdW-DF2 missed our pass mark (0.2 eV and 25%, with differences under 50% off and 85% right in sign). Trends between faces are barely tested. No measured case had a halogen, a precursor or a large ligand, or was on Mo or a compound.", "In all 26 whole reactions that were checked against tabulated enthalpies (of metal halides, carbonyls and RuO₄), all four methods put the way from the gaseous precursor to the film too far uphill, by a mean 1.6 to 1.9 eV a molecule (47% to 57% of the mean size). Their spread doesn't show this error, and how it's shared among the steps is unknown.", "A random 75 early fragments were searched again, about three times as hard and from another seed. In rev-vdW-DF2 that found a state over 0.1 eV lower (3% of a mean formation energy) in 6 of them, by at most 0.8 eV. The larger ones among them had had about 50 to 65 starts on PET-MAD, where later ones have 112."], "first_starts_that_became_something_else_on_PET-MAD": {"Al(CH3)* + H*": 8}, "formation_energy_eV": {"reaction": "Al(solid) + CH4(g) → AlH(CH3)*", "rev-vdW-DF2": 0.2, "r²SCAN+rVV10": 0.22, "optB88-vdW": 0.05, "RPBE": 0.54, "range": "0.49 eV, 194% of their mean size (0.17 eV without RPBE)", "signs": "agree"}, "in_rev-vdW-DF2": {"bonded": "Al to 4 Al and 1 Ru; H to 1 Al", "bonds_to_the_slab_Å": {"Al1–Ru(s)": [2.49], "Al1–Al(s)": [2.56, 2.8, 2.8, 2.98], "H6–Al(s)": [1.77]}, "own_bonds_Å": {"Al1–C2": 1.97, "C2–H3": 1.1, "C2–H4": 1.1, "C2–H5": 1.1, "Al1–H6": 1.77}, "bader_charge_e": 0.23, "bader_charges_e": {"Al1": 1.82, "C2": -0.72, "H3": 0.0, "H4": -0.01, "H5": 0.0, "H6": -0.87}, "work_function_eV": {"clean": 3.36, "with_it": 3.51}, "d_band_centre_of_the_bonded_atoms_when_clean_eV": -1.24, "largest_move_of_a_slab_atom_Å": 0.43, "wavenumbers_cm-1": "70 82 92 144 226 235 577 611 626 636 1168 1212 1292 1393 1396 2930 3005 3006", "poses_and_their_eV_above_it_on_the_structures_mesh": [["Al to 4 Al and 1 Ru; H to 1 Al", 0.0], ["Al to 4 Al and 1 Ru; C to 1 Al; H to 1 Al", 0.09]], "structure_Å": "Al1 0.00 0.00 1.65; C2 0.18 -0.79 3.45; H3 1.00 -0.31 4.01; H4 0.40 -1.87 3.40; H5 -0.74 -0.67 4.03; H6 -0.34 1.71 1.91; Ru(s) 0.04 -0.21 -0.83; Al(s) -2.19 -0.67 0.05; Al(s) -0.40 2.05 0.17; Al(s) 2.28 0.23 0.04; Al(s) 0.48 -2.44 0.02"}, "run_times": ["a search for a fragment's poses with the learned potential PET-MAD (90 atoms): 151 s on 16 vCPUs (AMD EPYC).", "relaxations with a learned potential, and not DFT (90 atoms): 28 s on one shared H100.", "rev-vdW-DF2 relaxation of a slab, 6 runs (84 to 90 atoms): 28 to 424 s each on 16 vCPUs (AMD EPYC, Intel Xeon).", "rev-vdW-DF2 single point on a slab, with a search for lower electronic states, 4 runs (84 to 90 atoms): 16 to 291 s each on 16 vCPUs (AMD EPYC).", "r²SCAN+rVV10 single point on a slab, with a search for lower electronic states, 2 runs (84 to 90 atoms): 105 to 182 s each on 16 vCPUs (AMD EPYC).", "optB88-vdW single point on a slab, with a search for lower electronic states, 2 runs (84 to 90 atoms): 30 to 81 s each on 16 vCPUs (AMD EPYC).", "RPBE single point on a slab, with a search for lower electronic states, 2 runs (84 to 90 atoms): 25 to 52 s each on 16 vCPUs (AMD EPYC).", "rev-vdW-DF2 force constants of an adsorbate by finite differences in the DFT code (90 atoms): 746 s on 16 vCPUs (AMD EPYC)."]}